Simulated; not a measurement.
{"material": "amorphous SiO₂/largely crystalline HfO₂ with an oxide layer of 75% Zr and 25% Nd", "family": "dipole layers between amorphous silica and largely crystalline hafnia", "design": {"dopant": "Zr", "codopant": "Nd", "share": 25}, "added_cations_1e14_per_cm2": {"Nd": 1.81, "Zr": 5.44}, "method": "Learned potentials made this structure. NEP89 quenched the two films, and PET-MAD relaxed them, and then, with every mass set to 25 u, melted the middle of the stack at 5000 K, held it at 3200 K for 4.5 ps, cooled it to 1400 K in 9 ps and then to 100 K, and relaxed it. r²SCAN in our DFT code at 500 eV (PAW, Γ point, dipole correction) then relaxed it for up to 12 steps, towards 0.12 eV/Å. Atoms tagged 0 stayed where the potentials put them, and those tagged 2 moved as one body. The undoped stacks' and crystalline oxides' values were calculated beforehand in our DFT code, with the same PAW files. A threshold shift is the vacuum step of a blank, which is the same stack with a layer of HfO₂, less this stack's. The learned potential is poor for open 4f shells, so it melted La in place of Nd, and only the DFT relaxation tells the two apart. There Nd is trivalent, with its 4f electrons held in the core, so their levels are left out of the gap.", "check_against_measurements": "This method missed its check: for six elements, differences between mean shifts were 0.32 V off, where 0.25 was allowed and predicting no change gives 0.44. That supports a large change's direction, and not its size. The other quantities are unchecked. No measured shift was compared for Nd. No measured shift was compared for Zr.", "limits": "There is no silicon channel, gate metal or fixed charge, and the layer was put at the interface by hand. The potentials have no explicit long-range electrostatics. PET-MAD's energies favour large dipoles more than r²SCAN's do, so it probably exaggerates differences between layers. The slab's free faces can set its gap. The melt's height is fixed by an assumed volume for each oxide, which the added thickness mostly repeats.", "note": "This is one small glass. Its step scatters from glass to glass by 0.6 to 1.2 V, depending on the layer, so only the mean of many is a prediction. A state's shares are as our DFT code divides it among the atoms, and another division would give other shares.", "caution": "Some of these results are doubtful; see the notes after them.", "zero_of_the_shifts": "The blank only adds HfO₂ to HfO₂, which should shift nothing, yet its vacuum step lies 0.26 ± 0.05 V from that of the stack with no layer, for an unknown cause. So the zero of these shifts is unsure by about that much, and those from the blank were mostly more negative than the measured ones. This layer's mean shift is negative from the blank and positive from the stack with no layer, so the calculation doesn't show which way it moves a threshold.", "threshold_shift_of_all_cells_V": {"mean": -0.208, "standard_error": 0.073, "cells": 128, "mean_from_the_stack_with_no_layer": 0.056}, "r2SCAN": {"vacuum_step_hafnia_less_silica_eV": -0.759, "slab_gap_eV": 3.712, "highest_filled_state_shares": {"O": 0.93, "Si": 0.0, "Hf": 0.03, "Zr": 0.03, "Nd": 0.0}, "lowest_empty_state_shares": {"O": 0.32, "Si": 0.01, "Hf": 0.02, "Zr": 0.64, "Nd": 0.0}, "threshold_shift_V": -0.592, "largest_force_left_eV_per_angstrom": 1.457, "dopants": {"Nd": {"effective_coordination_number": 5.27, "oxygen_bond_angstrom": 2.369, "share_of_its_oxygens_on_Si": 0.3, "share_of_its_oxygens_on_Hf": 0.5}, "Zr": {"effective_coordination_number": 4.79, "oxygen_bond_angstrom": 2.047, "share_of_its_oxygens_on_Si": 0.27, "share_of_its_oxygens_on_Hf": 0.54}}, "Si_O_Si_bridges": 44, "oxygens_on_one_Si": 8, "O_O_bonds": 0}, "structure_from_the_learned_potentials": {"cell_angstrom": [10.5, 10.5, 29.0], "elements": "O O O O Si O O Si O Si O Si O O O O O Si Si O O Si Si Si O Si O O O Si O O O Si Si O O O Si O Si O O Si O Si O O Si O O O O O Si O O O O O O Si O Si Si O O O Si O O Si O O Hf O O O O O Hf O Hf Hf O O O Hf Hf O Hf Hf O O Hf Hf O O O O O O O O O Hf O O Hf Hf O O O O O O O Hf O O O Hf Hf Hf O Hf Hf O O O Hf O O O Hf O O O Hf O Hf O Hf O O O Zr O O Zr Nd Zr O Zr O O O Zr O Nd O O Zr O O O O", "tags": "11101010110011101010101001111111010100000111000000000001100111001111000111221212221211212222211111112212122121221211212111211122221221122111212211111111111111111111111", "positions_angstrom": [[0.613, 7.15, 16.246], [7.534, 8.328, 9.517], [8.33, 3.024, 12.504], [5.884, 2.443, 5.495], [0.723, 5.054, 12.717], [0.564, 1.267, 5.41], [6.2, 1.848, 12.041], [8.22, 1.629, 8.295], [8.903, 6.228, 9.531], [5.525, 5.201, 11.11], [4.979, 0.571, 7.261], [3.121, 4.092, 7.678], [5.057, 1.066, 15.179], [0.818, 7.004, 9.643], [4.805, 10.071, 12.436], [8.508, 2.124, 5.256], [0.385, 0.642, 12.536], [9.2, 8.319, 5.872], [2.068, 7.103, 8.659], [8.0, 7.351, 5.266], [5.422, 0.692, 9.938], [5.835, 0.018, 8.514], [7.958, 8.671, 11.041], [1.862, 1.843, 8.772], [3.276, 1.653, 5.626], [4.626, 7.599, 9.098], [8.145, 2.071, 9.894], [2.593, 5.452, 8.658], [1.803, 6.051, 13.547], [3.4, 9.165, 12.663], [6.695, 8.789, 15.005], [2.447, 9.829, 11.505], [7.012, 6.582, 7.543], [10.028, 6.895, 10.529], [3.934, 6.487, 6.165], [3.136, 7.879, 9.648], [9.583, 1.3, 7.492], [5.411, 6.386, 5.471], [4.66, 1.943, 6.445], [0.157, 7.94, 5.223], [6.974, 6.236, 5.942], [2.706, 1.912, 12.074], [3.042, 2.717, 9.706], [7.431, 2.792, 11.218], [1.915, 0.639, 7.681], [9.534, 1.0, 5.888], [1.792, 3.168, 7.81], [2.84, 7.321, 5.306], [8.152, 7.243, 8.504], [7.395, 0.229, 8.107], [2.162, 9.77, 5.42], [4.149, 7.168, 7.607], [7.429, 4.682, 5.624], [3.195, 5.057, 6.39], [1.643, 8.293, 5.803], [5.828, 5.747, 12.598], [5.325, 6.385, 9.976], [9.048, 9.944, 5.621], [7.467, 2.858, 7.537], [9.572, 8.4, 11.006], [6.598, 4.086, 10.633], [5.856, 0.336, 11.474], [4.41, 3.12, 7.534], [1.981, 0.748, 6.035], [2.87, 3.289, 11.216], [1.088, 1.188, 10.041], [5.369, 8.984, 8.769], [1.554, 4.154, 11.656], [7.337, 3.072, 5.929], [9.196, 7.953, 7.475], [1.437, 8.235, 7.4], [1.62, 0.73, 11.557], [5.69, 1.114, 17.926], [0.447, 8.702, 20.13], [2.223, 0.554, 23.349], [0.471, 6.952, 23.773], [0.474, 0.721, 19.761], [2.227, 9.8, 21.765], [7.482, 8.688, 20.164], [5.724, 9.808, 21.761], [9.222, 0.555, 23.347], [5.724, 7.281, 21.962], [7.531, 2.252, 18.251], [5.723, 0.558, 23.346], [9.169, 6.222, 18.025], [0.199, 2.69, 16.237], [5.723, 2.031, 21.956], [5.788, 10.17, 19.655], [7.475, 8.394, 22.245], [7.474, 4.512, 23.718], [5.723, 5.807, 23.35], [0.475, 3.14, 22.247], [3.975, 4.511, 23.722], [2.301, 1.044, 18.044], [9.242, 10.157, 19.616], [7.576, 7.507, 18.524], [9.253, 8.733, 18.17], [5.373, 3.81, 17.941], [4.007, 5.993, 19.822], [2.249, 6.278, 18.096], [0.474, 4.51, 23.718], [9.224, 7.276, 21.952], [9.171, 3.631, 18.124], [7.477, 6.954, 23.772], [4.465, 6.314, 15.444], [7.474, 3.144, 22.244], [2.224, 7.273, 21.959], [0.453, 5.995, 19.83], [3.972, 8.392, 22.249], [9.232, 4.865, 19.695], [7.474, 9.762, 23.72], [0.472, 9.76, 23.716], [7.365, 3.427, 19.959], [2.224, 2.023, 21.957], [4.016, 0.745, 19.888], [4.111, 8.688, 19.896], [3.972, 6.953, 23.777], [5.681, 4.934, 19.661], [9.225, 2.026, 21.958], [7.462, 0.776, 19.829], [4.011, 3.432, 20.127], [2.229, 4.885, 19.634], [3.973, 3.144, 22.247], [3.821, 7.532, 18.21], [2.296, 3.54, 18.149], [0.483, 7.474, 18.376], [2.223, 5.804, 23.35], [5.723, 4.559, 21.763], [3.973, 1.703, 23.773], [3.975, 9.761, 23.722], [3.918, 2.235, 18.487], [7.473, 1.705, 23.771], [9.221, 9.804, 21.762], [10.434, 4.295, 13.876], [2.2, 10.14, 19.624], [9.225, 4.553, 21.761], [0.474, 1.701, 23.776], [0.448, 3.455, 20.034], [5.866, 4.949, 16.198], [6.375, 9.11, 17.991], [9.223, 5.806, 23.344], [7.507, 5.893, 15.398], [0.475, 8.389, 22.244], [2.226, 4.552, 21.766], [9.609, 7.947, 14.088], [4.133, 8.797, 16.665], [1.019, 7.792, 14.49], [5.108, 4.023, 14.569], [7.851, 1.048, 14.671], [6.372, 2.246, 14.414], [9.844, 1.863, 14.047], [7.683, 7.455, 14.069], [2.075, 8.767, 18.201], [5.597, 9.922, 16.214], [10.232, 6.002, 11.857], [7.378, 7.672, 12.136], [7.457, 5.997, 19.92], [0.525, 2.229, 18.183], [7.326, 10.12, 11.397], [9.643, 4.789, 16.088], [7.208, 3.251, 16.17], [5.821, 6.405, 17.92], [4.09, 5.843, 13.628], [9.149, 1.085, 18.027], [2.426, 9.183, 14.006], [3.881, 7.622, 12.641], [4.076, 4.386, 11.509]]}, "structure_after_r2SCAN": {"cell_angstrom": [10.5, 10.5, 29.0], "elements": "O O O O Si O O Si O Si O Si O O O O O Si Si O O Si Si Si O Si O O O Si O O O Si Si O O O Si O Si O O Si O Si O O Si O O O O O Si O O O O O O Si O Si Si O O O Si O O Si O O Hf O O O O O Hf O Hf Hf O O O Hf Hf O Hf Hf O O Hf Hf O O O O O O O O O Hf O O Hf Hf O O O O O O O Hf O O O Hf Hf Hf O Hf Hf O O O Hf O O O Hf O O O Hf O Hf O Hf O O O Zr O O Zr Nd Zr O Zr O O O Zr O Nd O O Zr O O O O", "tags": "11101010110011101010101001111111010100000111000000000001100111001111000111221212221211212222211111112212122121221211212111211122221221122111212211111111111111111111111", "positions_angstrom": [[1.258, 7.476, 15.896], [7.491, 8.339, 9.475], [8.337, 3.144, 12.54], [5.884, 2.443, 5.495], [0.946, 5.161, 12.515], [0.564, 1.267, 5.41], [6.343, 1.981, 11.912], [8.22, 1.629, 8.295], [8.897, 6.266, 9.571], [5.567, 5.233, 10.943], [4.979, 0.571, 7.261], [3.121, 4.092, 7.678], [5.491, 1.553, 14.72], [0.811, 6.891, 9.481], [5.033, 10.184, 12.384], [8.508, 2.124, 5.256], [0.406, 0.892, 12.585], [9.2, 8.319, 5.872], [2.113, 7.08, 8.618], [8.0, 7.351, 5.266], [5.474, 0.768, 9.897], [5.835, 0.018, 8.514], [8.066, 8.769, 10.916], [1.862, 1.843, 8.772], [3.276, 1.653, 5.626], [4.616, 7.625, 9.083], [8.268, 2.133, 9.871], [2.676, 5.43, 8.667], [2.108, 5.931, 13.444], [3.557, 9.572, 12.731], [7.572, 9.286, 14.838], [2.543, 10.057, 11.531], [7.012, 6.582, 7.543], [10.092, 6.995, 10.443], [3.934, 6.487, 6.165], [3.128, 7.856, 9.663], [9.583, 1.3, 7.492], [5.411, 6.386, 5.471], [4.66, 1.943, 6.445], [0.157, 7.94, 5.223], [6.974, 6.236, 5.942], [2.688, 2.098, 12.072], [3.107, 2.63, 9.648], [7.56, 2.898, 11.148], [1.915, 0.639, 7.681], [9.534, 1.0, 5.888], [1.792, 3.168, 7.81], [2.84, 7.321, 5.306], [8.152, 7.243, 8.504], [7.395, 0.229, 8.107], [2.162, 9.77, 5.42], [4.149, 7.168, 7.607], [7.429, 4.682, 5.624], [3.195, 5.057, 6.39], [1.643, 8.293, 5.803], [5.804, 6.01, 12.323], [5.366, 6.383, 9.808], [9.048, 9.944, 5.621], [7.467, 2.858, 7.537], [9.684, 8.557, 10.732], [6.754, 4.196, 10.562], [6.018, 0.473, 11.393], [4.41, 3.12, 7.534], [1.981, 0.748, 6.035], [2.936, 3.362, 11.085], [1.056, 1.267, 10.048], [5.326, 9.02, 8.79], [1.641, 4.318, 11.324], [7.337, 3.072, 5.929], [9.196, 7.953, 7.475], [1.437, 8.235, 7.4], [1.617, 0.9, 11.579], [6.428, 1.757, 17.495], [1.209, 9.363, 19.689], [2.988, 1.251, 22.921], [1.236, 7.65, 23.346], [1.226, 1.368, 19.347], [2.992, 10.498, 21.337], [8.274, 9.375, 19.744], [6.489, 10.505, 21.334], [9.987, 1.253, 22.919], [6.488, 7.978, 21.534], [8.298, 2.879, 17.832], [6.488, 1.255, 22.918], [9.869, 6.833, 17.628], [0.961, 3.212, 15.882], [6.488, 2.728, 21.528], [6.531, 10.84, 19.244], [8.239, 9.092, 21.817], [8.239, 5.21, 23.29], [6.488, 6.505, 22.922], [1.24, 3.838, 21.819], [4.74, 5.209, 23.294], [3.068, 1.669, 17.646], [9.997, 10.787, 19.178], [8.32, 8.159, 18.121], [10.009, 9.355, 17.724], [6.164, 4.416, 17.586], [4.786, 6.674, 19.384], [3.02, 6.924, 17.675], [1.238, 5.208, 23.291], [9.989, 7.973, 21.525], [9.957, 4.232, 17.735], [8.241, 7.652, 23.344], [5.036, 6.743, 15.288], [8.239, 3.842, 21.817], [2.988, 7.971, 21.531], [1.207, 6.645, 19.399], [4.737, 9.09, 21.821], [9.967, 5.518, 19.278], [8.239, 10.46, 23.292], [1.237, 10.457, 23.288], [8.148, 4.106, 19.534], [2.988, 2.721, 21.53], [4.771, 1.422, 19.494], [4.83, 9.378, 19.454], [4.736, 7.651, 23.349], [6.447, 5.608, 19.269], [9.99, 2.724, 21.53], [8.221, 1.444, 19.391], [4.763, 4.114, 19.709], [3.012, 5.548, 19.206], [4.738, 3.841, 21.819], [4.581, 8.206, 17.736], [3.058, 4.183, 17.732], [1.236, 8.078, 17.952], [2.988, 6.501, 22.923], [6.488, 5.256, 21.336], [4.738, 2.401, 23.345], [4.74, 10.459, 23.294], [4.671, 2.875, 18.086], [8.237, 2.402, 23.343], [9.986, 10.501, 21.334], [10.548, 4.351, 13.552], [2.962, 10.764, 19.186], [9.989, 5.25, 21.333], [1.238, 2.399, 23.349], [1.224, 4.123, 19.632], [6.629, 5.522, 15.914], [7.073, 9.729, 17.633], [9.988, 6.504, 22.917], [8.285, 6.375, 15.062], [1.239, 9.087, 21.816], [2.991, 5.25, 21.338], [10.429, 8.412, 13.702], [4.956, 9.381, 16.202], [1.771, 8.056, 14.134], [5.642, 4.436, 14.484], [8.093, 1.386, 14.932], [6.886, 2.749, 14.147], [10.178, 2.104, 14.27], [8.516, 7.972, 13.891], [2.811, 9.4, 17.734], [6.42, 10.61, 15.804], [10.439, 6.269, 11.842], [7.667, 7.804, 12.129], [8.207, 6.69, 19.553], [1.31, 2.858, 17.831], [7.46, 10.229, 11.264], [10.372, 5.319, 15.764], [7.995, 3.849, 15.817], [6.632, 7.001, 17.496], [4.346, 6.029, 13.661], [9.909, 1.688, 17.58], [2.738, 9.913, 14.116], [3.625, 7.932, 12.879], [4.213, 4.342, 11.347]]}, "notes_on_the_results": {"known_limit": "Where our DFT code holds a lanthanide's 4f shell in the core, it uses pslibrary's PAW files with an added f projector. That projector was set by agreement with VASP, so a repeat in VASP isn't wholly independent. "}, "run_times": ["melt and quench of 2 cells with the learned potential PET-MAD, 64 runs (167 atoms): 2,151 to 5,577 s each on 4 vCPUs (AMD EPYC, Intel Xeon).", "r²SCAN relaxation in our DFT code, 128 runs (167 atoms): 138 to 775 s each on 16 vCPUs (AMD EPYC, Intel Xeon).", "HSE06 single point in our DFT code, 4 runs (167 atoms): 468 to 963 s each on 16 vCPUs (AMD EPYC, Intel Xeon)."]}